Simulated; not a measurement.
{"formula": "ReOF3", "space_group": "P4_2/mnm", "property": "relaxed structure and formation energy", "method": {"name": "r²SCAN+rVV10", "program": "dft", "known_error": "On crystals of molecules or chains in our tests, it missed measured formation enthalpies by 0.07 eV per atom and volumes by 3% on average; but in 131 F-rich crystals, r²SCAN+rVV10, mostly without a U, made every volume smaller than the measured one, by 6% on average. Its competing phases and elements may have used any of our builds. Put on one zero, their energies agreed within 0.13 meV per atom in nine of ten, but about one magnetic run in fifty ended in another state."}, "notes": ["A learned potential took the relaxation's first steps, and DFT finished it. No distortion of lower symmetry was looked for, except any that an order of spins or orbitals brings, so the crystal may be unstable against one.", "The values with spin–orbit coupling rest on a further run, with no atom moved. All the others leave it out.", "The hull is built from a list of measured and predicted phases of these elements, in the same method. Most of those were relaxed by a learned potential and then loosely by DFT, which in a few left the potential's cell as it was.", "In our tests the cohesive energies of 22 transition metals missed by 0.4 eV per atom on average, and a compound carries its elements' errors in proportion.", "The states at the Fermi level are averaged over about 0.1 eV.", "A label such as F1 counts that element's sites, in the structure's order.", "The formation energy is relative to hcp Re, O₂ molecules and F₂ molecules.", "Our list of phases has no other structure of this formula, so none was compared."], "caution": "Some of these results are doubtful; see the notes after them.", "values": {"formation_energy_eV_per_atom": -2.165, "energy_above_hull_meV_per_atom": 25, "cohesive_energy_eV_per_atom": 4.87, "band_gap_eV": 0.0, "states_at_fermi_level_per_eV_per_atom": 0.25, "unenhanced_sommerfeld_coefficient_mJ_per_K2_per_mol_of_atoms": 0.58, "density_g_per_cm3": 7.02, "volume_Å3_per_atom": 12.27, "magnetic_order": "none", "list_of_orders": [{"order": "no moments", "energy_meV_per_magnetic_atom": 0}, {"order": "spins opposed in all of the Re–Re pairs at 2.57 Å (0.3 μB on only half of the Re)", "energy_meV_per_magnetic_atom": 6.0}, {"order": "spins opposed in all of the Re–Re pairs at 2.57 Å and half at 5.01 Å (0.3 μB on Re)", "energy_meV_per_magnetic_atom": 18.1}], "formation_energy_with_spin_orbit_eV_per_atom": -2.158, "band_gap_with_spin_orbit_eV": 0.0, "states_at_fermi_level_with_spin_orbit_per_eV_per_atom": 0.19, "dimensions_of_bonding": 1, "is_polar": false, "nearest_neighbours_Å": {"Re–F": 1.85, "Re–O": 1.85}, "neighbours": {"Re": "4 F (2 at 1.85 and 2 at 2.05 Å), 2 O at 1.85 Å and 1 Re at 2.57 Å [ReF₄O₂ octahedron, uneven bonds, angles 82 to 102°]", "O": "2 Re at 1.85 Å (180° apart)", "F1": "2 Re at 2.05 Å (78° apart)", "F2": "1 Re at 1.85 Å"}, "lowest_mixture_of_other_formulas": [{"formula": "ReOF4", "space_group": "C2/c", "share_of_atoms": 0.6, "formation_energy_eV_per_atom": -2.277, "structure_is_from": "the Materials Project"}, {"formula": "ReF4", "space_group": "P-1", "share_of_atoms": 0.25, "formation_energy_eV_per_atom": -2.28, "structure_is_from": "our own calculations"}, {"formula": "ReO2", "space_group": "Pbcn", "share_of_atoms": 0.15, "formation_energy_eV_per_atom": -1.69, "structure_is_from": "the Materials Project"}], "energy_above_that_mixture_meV_per_atom": 25}, "structure": {"cell": {"a": 8.145, "c": 3.698}, "sites": [["Re", "4f", 0.1116, 0.1116, 0], ["O", "4g", 0.389, 0.611, 0], ["F", "4g", 0.1389, 0.8611, 0], ["F", "8i", 0.1045, 0.3383, 0]], "relaxed_in": "r²SCAN+rVV10", "before_relaxation": {"source": "a guess, made by putting other elements into another crystal's structure, and relaxing or resizing it with learned potentials", "space_group": "P4_2/mnm", "cell": {"a": 8.486, "c": 3.699}, "sites": [["Re", "4f", 0.1067, 0.1067, 0], ["O", "4g", 0.3905, 0.6095, 0], ["F", "4g", 0.1337, 0.8663, 0], ["F", "8i", 0.0969, 0.3252, 0]]}}, "notes_on_the_results": {"notes": ["Through its 2 O and 4 F, Re shares an edge with 1 Re, and corners with 2 Re (Re–O–Re 180°).", "The strongest bonds, judged by their lengths, form chains, and the shortest contact between those is F–F at 2.80 Å.", "This is the lowest state found from 13 collinear starts. The list's distances and energies, per magnetic atom, are from rougher runs with fewer k-points, on the structure relaxed from parallel spins. The atoms that count as magnetic here are half of the Re.", "In our runs, under 1% of the halogen-rich crystals that began from a measured structure were metals without moments. So the real crystal may distort, split its valences or take moments, and have a gap, though HSE06 seldom opened one in such a metal's own structure."]}, "run_times": {"relaxation_and_ground_state": ["The learned potential PET-MAD, first guess at the structure, which DFT may not use (20 atoms): 8 s on 4 vCPUs (AMD EPYC).", "r²SCAN+rVV10 single point, 5 runs (20 atoms): from 14 s (180 k-points, light settings) to 28 s (162 k-points, light settings) on 4 vCPUs (Intel Xeon), summing to 1.7 min.", "r²SCAN+rVV10 single point, 14 runs (spin-polarised, light settings): from 6 s (20 atoms, 108 k-points) to 44 s (40 atoms, 90 k-points) on 16 vCPUs (Intel Xeon), summing to 5.0 min.", "r²SCAN+rVV10 relaxation, 7 runs (20 atoms): from 12 s (350 k-points, 6 steps) to 2.7 min (160 k-points, spin-polarised, 11 steps) on 16 vCPUs (Intel Xeon), summing to 6.2 min.", "r²SCAN+rVV10 single point with band energies (20 atoms, 192 k-points, bands at 118 k-points): 20 s on 16 vCPUs (Intel Xeon).", "r²SCAN+rVV10 single point with density of states (20 atoms, 108 k-points, 864-point k-mesh for the density of states): 29 s on 16 vCPUs (Intel Xeon).", "r²SCAN+rVV10+SOC single point with density of states (20 atoms, 108 k-points, 864-point k-mesh for the density of states): 28 s on 16 vCPUs (Intel Xeon).", "Together these used 3.5 vCPU-hours."]}}